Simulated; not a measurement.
{"formula": "CsNiF3", "space_group": "P6_3/mmc", "property": "orbital make-up of the electronic states", "method": {"name": "r²SCAN+U (U = 2.4 eV on Ni), with Löwdin's projections of the states", "program": "our DFT code", "known_error": "In our tests on eleven compounds of Cr to Ni, VASP's U, which acts on other orbitals than our DFT code's, gave the d states 1 to 9 points more of the valence edge, in one made the lowest empty state another band's, and moved the d states' centre up by up to 0.4 eV and the anion's p down by up to 0.6 in the five where those were compared, while another choice of orbitals often changes a share by 10 to 60% of itself."}, "notes": ["Our DFT code projects the states on free atoms' orbitals, made orthogonal by Löwdin's method, and our own script averages over energy, so counts and shares are approximate.", "A shell's centre is the mean energy of the middle 80% of its filled states, over all its element's atoms, and its marks are the means around their 10% and 90% points. Its count includes its share of the bonds, so a formally empty shell has one too.", "What a shell has below the lowest energy that is counted, as in the 2s bands of N, O and F, is left out, so its count can be short.", "Energies are from the valence-band top, and states are counted down to −12 eV, or −17 for Cs 5p. A shell may have gaps between its marks, so its centre is a mean and needn't be a level. Weight in a distant band can pull a mark far out, and the centre too.", "The U lowers the filled states of the shell that it acts on and raises the empty ones, so these figures depend on its size.", "The shares of the highest filled and the lowest empty state are means over any states that are degenerate with them. Those within 0.3 eV can differ, since a flatter band nearby can outweigh that state.", "The rest of the states lies in shells that aren't named, such as most elements' outer s, or in no orbital, as between the atoms. Most metals' empty p shells aren't projected on, so their neighbours' counts and shares take in part of that weight.", "The empty d shell of Cs isn't projected on, so the other atoms' shares take in part of that weight.", "These states are calculated without spin–orbit coupling, which would split Cs 5p.", "The remaining notes are on the crystal's structure and ground state.", "In our tests on five chlorides and bromides, the gap in r²SCAN with a U was up to 1.5 eV too narrow. We have tested no fluoride, whose gap may be several eV too narrow.", "r²SCAN+U can choose the wrong magnetic order, or give one to a crystal that really has none."], "values": {"filled_shells": {"Cs 5p": {"electrons_per_atom": 5.9, "centre_eV": -4.69, "lower_mark_eV": -5.4, "upper_mark_eV": -2.3}, "Ni 3d": {"electrons_per_atom": 8.1, "centre_eV": -1.74, "lower_mark_eV": -4.4, "upper_mark_eV": -0.3}, "F 2p": {"electrons_per_atom": 5.8, "centre_eV": -2.15, "lower_mark_eV": -4.5, "upper_mark_eV": -0.7}}, "shares_within_0.3_eV_of_the_valence_band_top_percent": {"Ni 3d": 64, "F 2p": 34, "the rest": 2}, "shares_within_0.3_eV_of_the_conduction_band_bottom_percent": {"Ni 3d": 89, "F 2p": 7, "the rest": 4}, "shares_of_the_highest_filled_state_percent": {"Ni 3d": 60, "F 2p": 37, "the rest": 4}, "shares_of_the_lowest_empty_state_percent": {"Ni 3d": 89, "F 2p": 4, "the rest": 7}, "other_spins_edge_below_the_valence_band_top_eV": 0.15, "other_spins_edge_above_the_conduction_band_bottom_eV": 0.18, "top_and_bottom_have_opposite_spins": true}, "structure": {"cell": {"a": 6.046, "c": 14.532}, "sites": [["Cs", "2b", 0, 0, 0.25], ["Cs", "4f", "1/3", "2/3", 0.0951], ["Ni", "2a", 0, 0, 0], ["Ni", "4f", "1/3", "2/3", 0.6539], ["F", "6h", 0.5257, 0.0514, 0.25], ["F", "12k", 0.166, 0.332, 0.5785]], "relaxed_in": "r²SCAN+U (U = 2.4 eV on Ni)", "starting_structure": "a calculated one from the Materials Project"}, "ground_state": {"method": "r²SCAN+U", "program": "our DFT code", "energy_above_hull_meV_per_atom": 15, "magnetic_order": "ferrimagnetic"}, "notes_on_the_results": {"notes": ["The highest energy at which Cs 5p holds most of the states is −4.65 eV, with no empty range between that and the next filled states.", "The remaining notes are on the crystal's structure and ground state.", "The crystal lies 15 meV per atom above another structure of this formula, one from the Materials Project in space group R-3m."]}, "run_times": {"this_property": ["Our DFT code, r²SCAN+U single point with density of states (30 atoms, 75 k-points, 484-point k-mesh for the density of states, spin-polarised): 61 s on 16 vCPUs (AMD EPYC)."]}}